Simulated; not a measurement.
{"formula": "PrLuSe3", "space_group": "Cmcm", "property": "relaxed structure and ground state", "method": {"name": "revPBE", "program": "our DFT code", "in_general": "The crystal is relaxed with density functional theory in our DFT code, a plane-wave PAW code, using revPBE, a GGA functional, with spin. DFT starts from a learned potential's guess (PET-MAD or PET-OMat) where that lies near the starting structure, and from the starting structure too where the guess goes far. A few collinear magnetic orders are tried wherever a moment survives, and the relaxation keeps the starting symmetry unless such an order lowers it. All this is at 0 K, for perfectly ordered crystals, without zero-point energy, spin–orbit coupling, a Hubbard U or long-range dispersion forces.", "caveats": ["Holding 4f in the core can leave false steps in formation energy against La and Lu, which keep it in the valence. We haven't measured them in revPBE. A frozen 4f shell overstates the lanthanides' contraction. In our r²SCAN tests against measured cells, insulators' volumes were typically 2% too large with Pr or Nd and 1 to 2% too small with Dy to Tm, against 0.5% too large with Y, La or Lu.", "Our PAW files hold the 4f electrons of Pr in the core, as those of a trivalent ion, so its 4f moments and levels are left out unless a method treats that shell by name."]}, "notes": ["Pr is calculated as trivalent, with its 4f electrons held in the core, so their moment and levels are left out. Its PAW file is pslibrary's, regenerated by Quantum ESPRESSO 7.5's atomic code with an added f projector that was set by agreement with VASP.", "Holding 4f in the core can leave false steps in formation energy against La and Lu, which keep it in the valence. We haven't measured them in revPBE. A frozen 4f shell overstates the lanthanides' contraction. In our r²SCAN tests against measured cells, insulators' volumes were typically 2% too large with Pr or Nd and 1 to 2% too small with Dy to Tm, against 0.5% too large with Y, La or Lu."], "structure": {"cell": {"a": 4.077, "b": 13.284, "c": 10.071}, "sites": [["Pr", "4c", 0, 0.252, 0.25], ["Lu", "4a", 0, 0, 0], ["Se", "4c", 0, 0.9139, 0.25], ["Se", "8f", 0, 0.3574, 0.5615]], "relaxed_in": "revPBE", "starting_structure": "a measured one from the Crystallography Open Database", "before_relaxation": {"space_group": "Cmcm", "cell": {"a": 4.005, "b": 12.996, "c": 9.865}, "sites": [["Pr", "4c", 0, 0.2518, 0.25], ["Lu", "4a", 0, 0, 0], ["Se", "4c", 0, 0.9135, 0.25], ["Se", "8f", 0, 0.3562, 0.5623]]}}, "values": {"volume_Å3_per_atom": 27.27, "density_g_per_cm3": 6.73, "formation_energy_eV_per_atom": -1.798, "band_gap_eV": 0.59, "least_direct_gap_eV": 0.99, "magnetic_order_without_4f_moments": "none"}, "measured": ["Measured at 193 K: a = 4.005 Å, b = 12.996 Å and c = 9.865 Å (Jin et al., Inorganic Chemistry, 2007; COD 4338939). The relaxed volume is 6.2% larger. In the measured cell, the relaxed fractional coordinates put every atom within 0.02 Å of its measured place."], "notes_on_the_results": {"notes": ["Relaxed PrLuSe₃: space group Cmcm, 10 atoms in the primitive cell, 27.27 Å³ per atom, 6.73 g/cm³", "Neighbours: Pr has 8 Se (2 at 2.96, 4 at 3.14 and 2 at 3.44 Å). Lu has 6 Se (2 at 2.77 and 4 at 2.85 Å) [LuSe₆ octahedron, angles 86 to 94°]. Se1 has 2 Lu at 2.77 Å and 2 Pr at 2.96 Å. Se2 has 2 Lu at 2.85 Å (91° apart) and 3 Pr (2 at 3.14 and 1 at 3.44 Å).", "Formation energy: −1.798 eV per atom, from double hcp Pr (space group P6_3/mmc), hcp Lu (space group P6_3/mmc) and trigonal Se (space group P3_121).", "Magnetism: no moments survive from a start with parallel spins. Pr's 4f moment is left out, since its 4f electrons are held in the core.", "Band gap (revPBE): 0.59 eV, indirect, from Γ to the zone-boundary point k = (0, 1, 0). The least direct gap is 0.99 eV, at a point near k = (0, 0.67, 0). Here k is in the reciprocal axes of the conventional cell."]}, "run_times": {"this_calculation": ["Our DFT code, revPBE single point, 3 runs (10 atoms): from 12 s (144 k-points) to 37 s (48 k-points, spin-polarised) on 4 vCPUs, summing to 64 s.", "Our DFT code, revPBE relaxation (10 atoms, 80 k-points, 6 steps): 47 s on 4 vCPUs (AMD EPYC).", "Our DFT code, revPBE single point with band energies, 2 runs (10 atoms, 96 k-points): 14 s (bands at 15 k-points) and 26 s (bands at 99 k-points) on 4 vCPUs (AMD EPYC).", "Together these used 10 vCPU-minutes."]}}